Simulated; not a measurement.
{"formula": "V12IrGe3", "space_group": "Pmmm", "property": "electric field gradients and quadrupole couplings", "method": {"name": "r²SCAN", "program": "dft", "known_error": "These runs use's own PAW data, which differ from the ground state's."}, "notes": ["The gradients are for atoms at rest. Vzz is the tensor's principal value of largest size. A coupling is the size of eQVzz/h, for the isotope's tabulated quadrupole moment Q (Stone, IAEA, INDC(NDS)-0833, 2021). A site's number counts its element's sites in the structure's order.", "Spin–orbit coupling is left out, which can move the gradients at and beside Ir. In our tests it moved some heavy elements' by next to nothing, and Bi's in Bi₂Se₃ by over half."], "caution": "Some of these results are doubtful; see the notes after them.", "values": {"sites": {"V1": {"Vzz_1e21_V_per_m2": 3.41, "asymmetry": 0.5, "isotope": "51V", "quadrupole_coupling_size_MHz": 4.29, "highest_NQR_line_MHz": 0.895}, "V2": {"Vzz_1e21_V_per_m2": 1.57, "asymmetry": 0.22, "isotope": "51V", "quadrupole_coupling_size_MHz": 1.98, "highest_NQR_line_MHz": 0.422}, "V3": {"Vzz_1e21_V_per_m2": -3.78, "asymmetry": 0.21, "isotope": "51V", "quadrupole_coupling_size_MHz": 4.76, "highest_NQR_line_MHz": 1.02}, "V4": {"Vzz_1e21_V_per_m2": 0.69, "asymmetry": 0.22, "isotope": "51V", "quadrupole_coupling_size_MHz": 0.871, "highest_NQR_line_MHz": 0.186}, "V5": {"Vzz_1e21_V_per_m2": -1.75, "asymmetry": 0.15, "isotope": "51V", "quadrupole_coupling_size_MHz": 2.21, "highest_NQR_line_MHz": 0.472}, "Ir": {"Vzz_1e21_V_per_m2": 3.27, "asymmetry": 1.0, "isotope": "191Ir", "quadrupole_coupling_size_MHz": 64.6, "highest_NQR_line_MHz": 37.2}, "Ge1": {"Vzz_1e21_V_per_m2": 0.77, "asymmetry": 0.69, "isotope": "73Ge", "quadrupole_coupling_size_MHz": 3.63, "highest_NQR_line_MHz": 0.582}, "Ge2": {"Vzz_1e21_V_per_m2": 0.17, "asymmetry": 0.48, "isotope": "73Ge", "quadrupole_coupling_size_MHz": 0.813, "highest_NQR_line_MHz": 0.133}}}, "structure": {"cell": {"a": 4.739, "b": 4.736, "c": 9.486}, "sites": [["V", "2m", 0, 0.2517, 0], ["V", "2n", 0, 0.2474, 0.5], ["V", "2s", 0.5, 0, 0.1193], ["V", "2s", 0.5, 0, 0.37], ["V", "4x", 0.2517, 0.5, 0.2498], ["Ir", "1f", 0.5, 0.5, 0], ["Ge", "1h", 0.5, 0.5, 0.5], ["Ge", "2q", 0, 0, 0.2516]], "relaxed_in": "r²SCAN", "starting_structure": "a calculated one from the Alexandria database"}, "ground_state": {"method": "r²SCAN", "program": "dft", "energy_above_hull_meV_per_atom": 4, "magnetic_order": "none"}, "notes_on_the_results": {"notes": ["By Löwdin's projections in the DFT code, Ir's d orbitals hold 7.85 electrons, and dxy + dx²−y² − (dxz + dyz)/2 − dz² is −0.01, with z along the axis of Vzz. These counts move charge from anions to cations, so they compare only between sites with like neighbours, and to about 0.03 electron. A positive imbalance makes Vzz more positive, but uneven p orbitals, which aren't counted, often outweigh it.", "The gradient at Ir is less sure than the known error says.", "At V1, V2, V3, V4, V5, Ge1 and Ge2, a coarser mesh of k-points may change the gradient by up to a quarter, or by 0.04 × 10²¹ V/m² where it is small.", "Where the asymmetry is near 1, Vzz's sign and axis say little."]}, "run_times": {"this_property": ["r²SCAN single point with electric field gradients (16 atoms, 900 k-points): 2.5 min on 4 vCPUs (Intel Xeon).", "r²SCAN single point with electric field gradients on a coarser k-mesh as a check (16 atoms, 448 k-points): 2.0 min on 4 vCPUs (Intel Xeon).", "r²SCAN single point (16 atoms, 448 k-points): 21 s on 16 vCPUs (AMD EPYC).", "Together these used 24 vCPU-minutes."]}}